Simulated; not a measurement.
{"formula": "Ti7SiN8", "space_group": "Fm-3m", "property": "surface energy and work function", "of": {"face": "(1 1 1)", "terminations": ["2 N (out of 3 N), with Ti3Si at 1.12 Å beneath it as cut", "N (out of 3 N), with N at 0.09 Å beneath it as cut"]}, "method": {"name": "r²SCAN on a slab", "program": "dft", "known_error": "In our r²SCAN tests, work functions were 0.2 eV too low on average and up to 0.7 (37 faces of 16 crystals), and five elements' mean surface energies within 21% of measurement; compounds' are untested."}, "notes": ["The surface stress is rough: in our test on one face of a metal, it went from 0.8 to 1.9 N/m with the mesh and the thickness.", "The cut shares one plane's atoms unevenly between the two sides, and a face that ends in a whole plane can have very different values.", "The cut breaks 36.0 Ti–N (2.10 to 2.26 Å), 29.4 Ti–Ti (2.97 Å), 9.8 Ti–Si (2.97 Å) and 3.3 Si–N (1.94 Å) bonds per nm², for the two new faces together.", "The slab's two sides differ, so its energy and stress are their means, and any pair of numbers is in the order of the terminations.", "The slab is bare and stoichiometric. A learned potential (PET-OMat) chose its cut and starting positions, from which r²SCAN relaxed it, with its middle held. A reconstruction may have been missed, and no other thickness was tried."], "caution": "Some of these results are doubtful; see the notes after them.", "structure": {"cell": {"a": 8.403}, "sites": [["Ti", "4a", 0, 0, 0], ["Ti", "24d", 0, 0.25, 0.25], ["Si", "4b", 0.5, 0.5, 0.5], ["N", "8c", 0.25, 0.25, 0.25], ["N", "24e", 0.2688, 0, 0]], "relaxed_in": "r²SCAN", "starting_structure": "an ordered model of a disordered alloy, made by putting other elements into a structure from the Materials Project or the Crystallography Open Database and relaxing it with the learned potential PET-OMat", "slab": {"atoms": 48, "thickness_A": 14.6, "surface_cell": {"a": 5.94, "b": 5.94, "gamma": 120.0}}}, "values": {"mean_surface_energy_J_per_m2": 2.56, "work_function_eV": [4.82, 5.11], "mean_tensile_surface_stress_averaged_over_directions_N_per_m": 0.8, "outer_atoms_move_out_from_slab_middle_A": [{"N": -0.07}, {"N": -0.34}]}, "ground_state": {"method": "r²SCAN", "program": "dft", "energy_above_hull_meV_per_atom": 175, "magnetic_order": "none"}, "notes_on_the_results": {"notes": ["Relaxing moves Si atoms by up to 1.1 Å, so the values are of a face that has rearranged, and may no longer end as it was cut.", "Another cut of this face gives 2.54 J/m², as the mean of its two sides."]}, "run_times": {"this_property": ["The learned potential PET-OMat, first guess at the structure, which DFT may not use (16 atoms): 8 s on 4 vCPUs (Intel Xeon).", "The learned potential PET-OMat, screening and relaxations of candidate slabs, 3 runs (at most 112 atoms): from 47 s (1 face) to 1.8 min (7 faces) on 16 vCPUs, summing to 3.6 min.", "r²SCAN relaxation in a fixed cell, 5 runs (cell with vacuum): from 24 s (48 atoms, 49 k-points, 5 steps) to 4.9 min (80 atoms, 28 k-points, 8 steps) on 16 vCPUs (AMD EPYC), summing to 11 min.", "r²SCAN single point, 6 runs: from 20 s (16 atoms, 1,600 k-points) to 4.0 min (80 atoms, 60 k-points, cell with vacuum) on 16 vCPUs (AMD EPYC), summing to 10 min.", "r²SCAN single point, 2 runs (16 atoms): 58 s (1,400 k-points) and 1.9 min (1,560 k-points) on 4 vCPUs (AMD EPYC).", "Together these used 6.8 vCPU-hours.", "These runs were for 5 cuts of its faces together."]}}